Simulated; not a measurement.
{"formula": "Mg2AsPO7", "space_group": "Cm", "property": "Seebeck coefficient against doping and temperature", "of": {"carriers": "holes"}, "method": {"name": "Boltzmann equation at a constant relaxation time, on HSE06's bands with spin–orbit coupling, as our own script fitted them to its levels and r²SCAN's", "program": "The DFT code and BoltzTraP2 26.3.1", "known_error": "In our only tests with gaps over 1 eV in r²SCAN, on three oxides and TiCoSb, whose gaps reach 2.2 eV, it fell short of all 14 measured coefficients, typically by a third."}, "notes": ["BoltzTraP2 interpolated the bands from 202 k-points that symmetry leaves distinct, and misses further points near the edges by about 1 meV.", "Each mass is that of one parabolic band with as many holes and the same conductivity or Seebeck coefficient.", "The values without an axis are for grains of all orientations side by side. In so low a symmetry the axes are the conductivity's principal ones, which are found anew at each doping and temperature.", "While one sign of carrier conducts, the coefficient depends on how the relaxation time changes with energy, and not on its length. The second set of values has scattering in proportion to the density of states, which in doped crystals missed measurements by more, nearly always falling short, and sometimes had the wrong sign.", "Doping only moves the Fermi level in the static crystal's bands, which is crude at 10²¹ per cm³. Phonon drag and polarons are left out, and whether the crystal can be so doped or so heated isn't calculated.", "The remaining notes are on the crystal's structure and ground state.", "The gap in r²SCAN is typically 20 to 30% too narrow, by our tests."], "caution": "Some of these results are doubtful; see the notes after them.", "values": {"net_doping_per_cm3": [1e+18, 1e+19, 1e+20, 1e+21], "seebeck_coefficient_microvolt_per_K": {"300 K": [672, 474, 280, 109], "600 K": [757, 558, 361, 170], "900 K": [805, 606, 408, 214]}, "seebeck_coefficient_with_scattering_by_density_of_states_microvolt_per_K": {"300 K": [610, 412, 220, 54], "600 K": [697, 499, 302, 112], "900 K": [750, 552, 354, 159]}, "seebeck_coefficient_by_axis_microvolt_per_K": {"best conducting": {"300 K": [667, 469, 274, 117], "600 K": [764, 566, 368, 178], "900 K": [804, 606, 408, 212]}, "second": {"300 K": [675, 477, 283, 97], "600 K": [740, 542, 344, 149], "900 K": [783, 585, 387, 190]}, "third": {"300 K": [683, 485, 291, 123], "600 K": [794, 595, 398, 213], "900 K": [873, 675, 478, 288]}}, "conductivity_over_relaxation_time_1e18_per_ohm_m_s": {"300 K": [0.0081, 0.081, 0.79, 6.8], "600 K": [0.0056, 0.056, 0.55, 4.8], "900 K": [0.0038, 0.038, 0.38, 3.4]}, "conductivity_over_relaxation_time_by_axis_1e18_per_ohm_m_s": {"best conducting": {"300 K": [0.011, 0.11, 1.1, 9.5], "600 K": [0.0079, 0.079, 0.78, 7.0], "900 K": [0.0056, 0.055, 0.55, 5.0]}, "second": {"300 K": [0.011, 0.11, 1.1, 9.2], "600 K": [0.0072, 0.072, 0.71, 5.9], "900 K": [0.0045, 0.045, 0.45, 3.9]}, "third": {"300 K": [0.002, 0.02, 0.2, 1.8], "600 K": [0.0017, 0.017, 0.16, 1.5], "900 K": [0.0015, 0.015, 0.15, 1.4]}}, "fermi_level_below_the_valence_band_top_eV": {"300 K": [-0.14, -0.08, -0.02, 0.07], "600 K": [-0.34, -0.22, -0.1, 0.03], "900 K": [-0.58, -0.4, -0.22, -0.03]}, "conductivity_mass_in_electron_masses": {"300 K": [3.5, 3.5, 3.5, 4.1], "600 K": [5.0, 5.0, 5.1, 5.9], "900 K": [7.3, 7.3, 7.4, 8.2]}, "seebeck_mass_in_electron_masses": {"300 K": [4.0, 4.0, 4.0, 4.0], "600 K": [3.8, 3.8, 3.8, 3.7], "900 K": [3.7, 3.7, 3.7, 3.6]}, "highest_power_factor_over_relaxation_time_1e10_W_per_m_K2_s": {"300 K": 8.9, "600 K": 14, "900 K": 16}, "doping_at_that_power_factor_per_cm3": {"300 K": 5e+20, "600 K": 9e+20, "900 K": 1e+21}, "seebeck_coefficient_at_that_power_factor_microvolt_per_K": {"300 K": 152, "600 K": 182, "900 K": 214}, "gap_of_these_bands_eV": 6.23}, "structure": {"cell": {"a": 6.47, "b": 8.403, "c": 4.658, "beta": 103.44}, "sites": [["Mg", "4b", 0, 0.1895, 0], ["As", "2a", 0.2641, 0, 0.6014], ["P", "2a", 0.7204, 0, 0.4131], ["O", "2a", 0.1172, 0, 0.2572], ["O", "2a", 0.5204, 0, 0.5487], ["O", "2a", 0.8999, 0, 0.6963], ["O", "4b", 0.2201, 0.35, 0.2286], ["O", "4b", 0.2612, 0.1672, 0.7937]], "relaxed_in": "r²SCAN", "starting_structure": "a calculated one from the Open Quantum Materials Database"}, "ground_state": {"method": "r²SCAN", "program": "dft", "energy_above_hull_meV_per_atom": 7, "magnetic_order": "none"}, "notes_on_the_results": {"notes": ["The bands are r²SCAN's, corrected by a fit to HSE06's own levels at 59 k-points. Near the edges the fit misses a point that is left out of it by about 2 meV, on average.", "The bands have a gap of 6.23 eV, against a gap of 4.99 eV in r²SCAN with spin–orbit coupling.", "Within 0.3 eV of their top, the valence bands have maxima at the zone-boundary point k = (0, 0, 0.5) (one valley), at Γ (one valley, 0.20 eV lower) and at a point near k = (0.11, 0, 0.13) (2 valleys, 0.27 eV lower). Here k is in the reciprocal axes of the conventional cell. Valleys with a barrier of under 15 meV between them count as one.", "The highest power factor is sought among the dopings of 10¹⁷ to 10²¹ per cm³ that give the coefficient the carriers' own sign, and leave the Fermi level within 0.5 eV of the gap. At 900 K it is still rising at one of those limits."]}, "run_times": {"this_property": ["r²SCAN+SOC single point with band energies, 4 runs (11 atoms, 80 k-points): from 5 s (bands at 14 k-points) to 17 s (bands at 105 k-points) on 16 vCPUs (AMD EPYC), summing to 46 s.", "Gaussian-process model of a hybrid's correction to the bands, 3 runs: 2 s each on 4 vCPUs (AMD EPYC), summing to 6 s.", "HSE06+SOC single point with band energies, 2 runs (11 atoms, 36 k-points, light settings): 98 s (bands at 25 k-points) and 2.0 min (bands at 20 k-points) on 16 vCPUs (Intel Xeon).", "BoltzTraP2, band interpolation and Boltzmann transport (11 atoms, 12 bands, 202 irreducible k-points): 8 s on 4 vCPUs (AMD EPYC).", "BoltzTraP2, band interpolation and search for valleys (11 atoms, 12 bands, 202 irreducible k-points): 3 s on 4 vCPUs (AMD EPYC).", "Together these used 71 vCPU-minutes."]}}